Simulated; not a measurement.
{"formula": "RbKRuCl6", "space_group": "P312", "property": "magnetic ground state among collinear orders", "method": {"name": "r²SCAN+rVV10", "program": "dft", "known_error": "On insulators without a U in our tests, it told rightly whether a magnet has a net moment or is an antiferromagnet in 124 of 135, missed measured ordered moments by 0.4 μB on average, and gave an order to 9 of 22 that really have none. Its competing phases and elements may have used any of our builds. Put on one zero, their energies agreed within 0.13 meV per atom in nine of ten, but about one magnetic run in fifty ended in another state."}, "notes": ["The moments are spins alone, and a site's is that within a sphere whose radius is about 0.4 of its atom's shortest bond. That holds only a third to three quarters of a 4d or 5d ion's spin.", "Without a U, the gap in r²SCAN+rVV10 of a compound with moments on an open d shell can be several times too narrow."], "caution": "Some of these results are doubtful; see the notes after them.", "structure": {"cell": {"a": 7.314, "c": 6.184}, "sites": [["Rb", "1a", 0, 0, 0], ["K", "1d", "1/3", "2/3", 0.5], ["Ru", "1f", "2/3", "1/3", 0.5], ["Cl", "6l", 0.4077, 0.0728, 0.7206]], "relaxed_in": "r²SCAN+rVV10", "starting_structure": "a calculated one from the Alexandria database"}, "values": {"magnetic_order": "antiferromagnetic", "kind_of_order_is_decided_in_this_method": true, "net_moment_μB_per_formula_unit": 0.0, "site_moments_μB": {"Ru": [1.34, -1.34], "Cl": [0.04, -0.04]}, "list_of_orders_from_another_structure_or_filling": [{"order": "the ground state's order (spins opposed in all of the Ru–Ru pairs at 6.14 Å and 2/3 at 7.32 Å)", "energy_meV_per_magnetic_atom": -102}, {"order": "spins opposed in none of the Ru–Ru pairs at 6.14 Å and 2/3 at 7.32 Å", "energy_meV_per_magnetic_atom": -97}, {"order": "parallel spins", "energy_meV_per_magnetic_atom": 0}, {"order": "spins opposed in all of the Ru–Ru pairs at 6.14 Å and none at 7.32 Å", "energy_meV_per_magnetic_atom": 8.1}]}, "ground_state": {"method": "r²SCAN+rVV10", "program": "dft", "energy_above_hull_meV_per_atom": 115}, "notes_on_the_results": {"notes": ["By their coarse meshes of k-points, the list's energies can be several meV off.", "Spins are opposed in all of the Ru–Ru pairs at 6.18 Å and in 2/3 at 7.31 Å. The spins form alternating (101) layers, 4.4 Å apart. With its spins parallel, the net moment is 2.00 μB per formula unit, which counts the spin outside the spheres too.", "This is the lowest state found from seven collinear starts. The list's distances and energies, per Ru, are from rougher runs with fewer k-points, on the structure to which parallel spins first relaxed. With the two compared states relaxed and with the full k-points, this state lies 5.2 meV per Ru below parallel spins. The list leaves out the state without moments, which lies at +591. In the list, the states at 0 and +8.1 are metals.", "Parallel spins gain 105 meV per Ru on leaving the crystal's symmetry, under which the electrons share a degenerate level's orbitals equally. That comes from filling some of those orbitals rather than others, together with the distortion, and mostly from the filling if the atoms hardly move. The comparison of the orders allows for it.", "In its magnetic order, a distortion strains the crystal by up to 0.4% and shifts atoms by up to 0.03 Å, which is averaged out in the structure that is given.", "The list is from before parallel spins gained 105 meV per Ru, so its differences hold much of that gain, and aren't couplings of the spins.", "The ground state leaves out spin–orbit coupling, which is strong on Ru, and can change or remove the moments, and with them the order and any gap."]}}